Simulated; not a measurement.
{"formula": "Sr3Al2As4", "space_group": "C2/c", "property": "self-trapping of a carrier as a small polaron", "of": {"carrier": "hole"}, "method": {"name": "r²SCAN+rVV10 supercell at one k-point, searched from several distortions in PBEsol, with the carrier's self-interaction avoided by taking its energy from an orbital of the distorted, neutral cell and its forces from a run with a twentieth of it", "program": "VASP 6.6.1, with our DFT code for the permittivities", "known_error": "In 34 cases in oxides and halides, of which only three were free holes, it agreed with measurement on whether a carrier traps itself."}, "notes": ["A starting distortion around a single atom was calculated for As, and for no other element.", "Only a few of the crystal's bonds and sites were distorted, so a trap elsewhere isn't ruled out.", "The remaining notes are on the crystal's structure and ground state.", "The gap in r²SCAN+rVV10 is typically 20 to 30% too narrow, by our tests."], "values": {"trapping_energy_eV": 0.0}, "structure": {"cell": {"a": 13.5, "b": 10.442, "c": 6.806, "beta": 90.48}, "sites": [["Sr", "4e", 0, 0.0982, 0.25], ["Sr", "8f", 0.1221, 0.3704, 0.5381], ["Al", "8f", 0.205, 0.1234, 0.9189], ["As", "8f", 0.116, 0.3245, 0.0245], ["As", "8f", 0.159, 0.0822, 0.5741]], "relaxed_in": "r²SCAN+rVV10", "starting_structure": "a calculated one from the Materials Project"}, "ground_state": {"method": "r²SCAN+rVV10", "program": "our DFT code", "energy_above_hull_meV_per_atom": 0, "magnetic_order": "none"}, "notes_on_the_results": {"notes": ["The supercell has 54 atoms, and its images lie 10.4 Å apart. In that cell, at one mean-value k-point, away from Γ, VASP relaxed two starting distortions with PBEsol, in which none bound the hole, and then the likeliest of them with r²SCAN+rVV10. In r²SCAN+rVV10, at that k-point, the undistorted cell's highest filled orbital is 89% on As and 9% on Sr, counting only what lies within spheres about the atoms.", "No self-trapped hole was found. From the likeliest starting structure it spread too far to count as localised in both functionals, even when the forces that it exerts on the atoms were artificially increased. So the trapping energy is given as 0. A large polaron, wider than the cell, isn't ruled out."]}, "run_times": {"this_property": ["Our DFT code, r²SCAN single point (18 atoms, 24 k-points): 7 s on 4 vCPUs (AMD EPYC).", "Our DFT code, r²SCAN single point (18 atoms, 90 k-points): 14 s on 16 vCPUs (AMD EPYC).", "Our DFT code, r²SCAN single point with band energies (18 atoms, 24 k-points, bands at 64 k-points): 16 s on 16 vCPUs (AMD EPYC).", "Our DFT code, r²SCAN single point with band energies (18 atoms, 24 k-points, bands at 5 k-points): 12 s on 4 vCPUs (AMD EPYC).", "Our DFT code, r²SCAN DFPT Γ-point phonons, permittivity and Born charges with their ground state (18 atoms, 30 k-points, further k-points of its own for the field's response): 7.4 min on 16 vCPUs (Intel Xeon).", "pydefect, finite-size charge corrections: 2 s on 4 vCPUs (AMD EPYC)."]}}